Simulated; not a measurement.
{"formula": "Ca3Pa2PuP6", "space_group": "C2/m", "property": "magnetic ground state among collinear orders", "method": {"name": "r²SCAN", "program": "dft", "known_error": "On compounds of Ce, Yb and the actinides in our tests, it told rightly whether a magnet has a net moment or is an antiferromagnet in 29 of 41, and gave moments to 30 of 43 that have no magnetic order."}, "notes": ["The moments are spins alone, and a site's is that within a sphere whose radius is about 0.4 of its atom's shortest bond.", "A label such as P2 counts that element's sites, in the structure's order.", "The values with spin–orbit coupling rest on a further run, with no atom moved and the spins started along c. All the others leave it out. A small change in an actinide's spin doesn't show that the coupling matters little.", "The polarisation is averaged over about 0.1 eV.", "Few compounds of Pa have been made, so a missing competing phase is likelier than usual.", "A partly filled 5f shell has several states in r²SCAN, and a calculation can end in one that is up to 0.1 eV per atom above the lowest, with another gap and another ranking of the magnetic orders. In our tests, r²SCAN's volumes for metals with moments on plutonium ran from 6% too small to 10% too large.", "The moments on plutonium are the spins alone, without the orbital moment, which opposes the spin and is usually as large or larger. The real moments on plutonium, and their order, may be quite different, and in many such metals they vanish. With five 5f electrons plutonium's real moment is about 1 μB at most, and with six it is zero, so a larger spin here doesn't mean a larger real moment.", "r²SCAN can give a metal moments that are too large, or that the real one lacks, and can choose the wrong order."], "caution": "Some of these results are doubtful; see the notes after them.", "structure": {"cell": {"a": 7.075, "b": 12.26, "c": 7.051, "beta": 109.58}, "sites": [["Ca", "2a", 0, 0, 0], ["Ca", "4g", 0, 0.3353, 0], ["Pa", "4h", 0, 0.167, 0.5], ["Pu", "2d", 0, 0.5, 0.5], ["P", "4i", 0.2337, 0, 0.7317], ["P", "8j", 0.2484, 0.3284, 0.7307]], "relaxed_in": "r²SCAN", "starting_structure": "a calculated one from the Alexandria database"}, "values": {"magnetic_order": "ferromagnetic", "kind_of_order_is_decided_in_this_method": true, "net_moment_μB_per_formula_unit": 5.66, "magnetisation_T": 0.23, "site_moments_μB": {"Pa": 0.21, "Pu": 4.74, "P2": -0.03}, "spin_polarisation_at_fermi_level_percent": 61, "with_spin_orbit": {"sizes_of_spin_moments_μB": {"Pa": 0.19, "Pu": 4.53}, "net_spin_moment_μB_per_formula_unit": 5.47}, "without_it_on_the_same_k_points": {"sizes_of_spin_moments_μB": {"Pa": 0.22, "Pu": 4.75}, "net_spin_moment_μB_per_formula_unit": 5.75}, "list_of_orders": [{"order": "parallel spins", "energy_meV_per_magnetic_atom": 0}, {"order": "spins opposed in all of the Pu–Pu pairs at 7.05 Å and none at 7.08 Å", "energy_meV_per_magnetic_atom": 7.5}, {"order": "spins opposed in none of the Pu–Pu pairs at 7.05 Å and 2/3 at 7.08 Å", "energy_meV_per_magnetic_atom": 7.8}, {"order": "spins opposed in all of the Pu–Pu pairs at 7.05 Å and 2/3 at 7.08 Å", "energy_meV_per_magnetic_atom": 8.8}]}, "ground_state": {"method": "r²SCAN", "program": "dft", "energy_above_hull_meV_per_atom": 18}, "notes_on_the_results": {"notes": ["By their coarse meshes of k-points, the list's energies can be several meV off.", "This is the lowest state found from seven collinear starts. The list's distances and energies, per Pu, are from rougher runs with fewer k-points, on the structure relaxed from parallel spins. With the full k-points, and relaxed only where that promised a gain, the best other state lies 7.5 meV per Pu higher. The list leaves out further states, from +10.6 up.", "It isn't a half-metal: the minority spin has a gap of 1.09 eV, but the Fermi level lies 0.26 eV above it. DFT can miss strong correlation in the 5f bands of protactinium and plutonium, so the real states at the Fermi level may be quite different."]}}